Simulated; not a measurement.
{"formula": "Y8NiGa2", "space_group": "C2/m", "property": "magnetic ground state among collinear orders", "method": {"name": "r²SCAN", "program": "dft", "known_error": "On metals of V to Ni other than oxides and halides in our tests, it told rightly whether a magnet has a net moment or is an antiferromagnet in 82 of 96, made strong magnets' net moments 14% too large on average, and gave moments to 13 of 22 that have no magnetic order. Its competing phases and elements may have used any of our builds. Put on one zero, their energies agreed within 0.13 meV per atom in nine of ten, but about one magnetic run in fifty ended in another state."}, "notes": ["The moments are spins alone, and a site's is that within a sphere whose radius is about 0.4 of its atom's shortest bond.", "A label such as Y1 counts that element's sites, in the structure's order.", "Plain r²SCAN's moments in the antiferromagnetic metals that we tested were about right where the measured ones are large, but 1 to 2 μB too high where those are about 2 μB or less. Plain r²SCAN also gives moments, small or large, to many metals that have no magnetic order."], "caution": "Some of these results are doubtful; see the notes after them.", "values": {"magnetic_order": "antiferromagnetic", "kind_of_order_is_decided_in_this_method": true, "net_moment_μB_per_formula_unit": 0.0, "site_moments_μB": {"Y1": [0.06, -0.06], "Y3": [0.06, -0.06], "Ni": [0.36, -0.36]}, "list_of_orders": [{"order": "the ground state's order (spins opposed in none of the Ni–Ni pairs at 4.91 Å, all at 6.59 Å and none at 9.60 Å)", "energy_meV_per_magnetic_atom": -6.2}, {"order": "spins opposed in none of the Ni–Ni pairs at 4.91 Å, all at 6.59 Å and all at 9.60 Å", "energy_meV_per_magnetic_atom": -3.2}, {"order": "spins opposed in none of the Ni–Ni pairs at 4.91 Å, none at 6.59 Å and all at 9.60 Å", "energy_meV_per_magnetic_atom": -1.5}, {"order": "parallel spins (0.2 μB on Ni)", "energy_meV_per_magnetic_atom": 0}, {"order": "spins opposed in all of the Ni–Ni pairs at 4.91 Å, all at 6.59 Å and half at 9.60 Å (0.2 μB on Ni)", "energy_meV_per_magnetic_atom": 1.0}]}, "structure": {"cell": {"a": 18.564, "b": 4.913, "c": 6.59, "beta": 103.48}, "sites": [["Y", "4i", 0.089, 0, 0.4532], ["Y", "4i", 0.1531, 0, 0.9827], ["Y", "4i", 0.2896, 0, 0.6754], ["Y", "4i", 0.4756, 0, 0.2111], ["Ni", "2a", 0, 0, 0], ["Ga", "4i", 0.3148, 0, 0.2453]], "relaxed_in": "r²SCAN", "starting_structure": "a calculated one from the Alexandria database"}, "ground_state": {"method": "r²SCAN", "program": "dft", "energy_above_hull_meV_per_atom": 84}, "notes_on_the_results": {"notes": ["By their coarse meshes of k-points, the list's energies can be several meV off.", "Spins are parallel out to 4.91 Å, and opposed in all of the Ni–Ni pairs at 6.59 Å and in all at 8.22 Å. The spins form alternating (001) layers, 6.4 Å apart. DFT often gives a metal weak moments that the real one lacks, so this one's may not be real.", "This is the lowest state found from seven collinear starts. The list's distances and energies, per Ni, are from rougher runs with fewer k-points, on the structure relaxed from parallel spins. With the full k-points, and relaxed only where that promised a gain, this state lies 7.0 meV per Ni below parallel spins. Relaxing this order promised next to no gain, so its structure is the one to which the parallel start relaxed. The list leaves out the state without moments, which lies at +1.8."]}}